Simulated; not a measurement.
{"formula": "ThNCl", "space_group": "P4/nmm", "property": "quasiparticle band gap", "method": {"name": "G₀W₀ from r²SCAN with the DFT code's correction for the incomplete basis and the self-energy's off-diagonal terms, without phonons or spin–orbit coupling, but for the values that name the coupling", "program": "The DFT code, with the basis correction and the off-diagonal terms from", "known_error": "In our tests on 3 compounds of La or Th, G₀W₀ from r²SCAN with the basis correction and the off-diagonal terms missed 3 measured band gaps by 0.4 eV on average (by 7% in the median) and by 0.6 at worst, and was always too wide. Spin–orbit coupling was included in those tests."}, "notes": ["For the gap with spin–orbit coupling, each band edge is moved as the coupling moves it in r²SCAN.", "Excitons absorb light below this gap: in our calculations on halides by 0.1 eV in a network with a narrow gap, as in PbI₂, and by 0.5 to 2.3 eV where the gap is wide or the complexes are separate, as in NaCl, LiF and Cs₂TiBr₆.", "Coordinates of k are in the reciprocal axes of the conventional cell."], "structure": {"origin_choice": 2, "cell": {"a": 4.089, "c": 7.01}, "sites": [["Th", "2c", 0.25, 0.25, 0.1646], ["N", "2a", 0.75, 0.25, 0], ["Cl", "2c", 0.25, 0.25, 0.6227]], "relaxed_in": "r²SCAN", "starting_structure": "a calculated one from the Materials Project"}, "values": {"band_gap_eV": 3.89, "gap_type": "indirect", "valence_top_at": "near k = (0.31, 0.31, 0.46)", "conduction_bottom_at": "Γ", "least_direct_gap_eV": 4.3, "least_direct_gap_at": "Γ", "numerical_error_eV": 0.26, "quasiparticle_weight_at_valence_top": 0.78, "quasiparticle_weight_at_conduction_bottom": 0.81, "gap_between_the_same_states_in_r²SCAN_eV": 2.82, "gap_between_the_same_states_with_bare_exchange_eV": 11.2, "band_gap_with_spin_orbit_eV": 3.88, "least_direct_gap_with_spin_orbit_eV": 4.24}, "measured": ["Measured: band gap 3.79 eV (UV-vis diffuse reflectance)."], "ground_state": {"method": "r²SCAN", "program": "dft", "energy_above_hull_meV_per_atom": 0, "band_gap_eV": 2.82, "band_gap_with_spin_orbit_eV": 2.82, "magnetic_order": "none"}, "notes_on_the_results": {"notes": ["On 64 k-points, with the screening and the empty bands cut off at 100 eV, G₀W₀'s gap is an unconverged 3.74 eV between the two states that form the edges with the basis correction, but before the bands mix. Extrapolating the mesh, from 32 and 64 points, changes that by 0.00 eV. The DFT code's own correction for the incomplete basis, taken from two further runs on that finer mesh, one without it and one with it and with the program's own choice of bands and screening cutoff, changes it by +0.22 eV. The self-energy's off-diagonal terms, which let the bands mix, are from one more run on that mesh, with more bands, and change the gap by −0.07 eV. An edge lies between the mesh's points, where the correction is interpolated. The numerical error is about ±0.26 eV, mostly from the basis. The basis's share of that error isn't measured for this crystal, but is taken as 40% of the correction, and at least 0.25 eV. That of the mixing is taken as 2% of the gap.", "r²SCAN can mix the empty f levels of Th with the d levels, which the off-diagonal terms can undo. For Th the effect of those terms is less sure, and may be overstated.", "The weights Z, the gaps between the same states and any remark on the bands' order are for the states before they mix.", "The compact f levels of Th converge very slowly with the basis in GW, so where they form a band edge, the gap rests on the DFT code's correction for that basis, and may be off by a few tenths of an eV.", "Spin–orbit coupling changes r²SCAN's gap by under 0.02 eV.", "The quasiparticle equation is linearised, but for the off-diagonal terms' effect, which is the difference between its roots with and without them. The weights Z are from the runs without the basis correction.", "The DFT code gives the quasiparticle levels and their correction for the basis, and our own scripts extrapolate them in k-points and interpolate them onto a denser mesh of k-points."]}, "run_times": {"this_property": ["G₀W₀@r²SCAN quasiparticle energies with their ground state, 2 runs (6 atoms, 290 bands, 100 eV screening cutoff): 18 s (32 k-points) and 37 s (64 k-points) on 4 vCPUs (Intel Xeon).", "r²SCAN single point with band energies, 2 runs (6 atoms, 72 k-points): 4 s (bands at 2 k-points) and 15 s (bands at 11 k-points) on 4 vCPUs (AMD EPYC).", "G₀W₀@r²SCAN quasiparticle energies without the basis correction, with their ground state (6 atoms, 64 k-points, 290 bands, 100 eV screening cutoff): 88 s on 4 vCPUs (Intel Xeon).", "G₀W₀@r²SCAN quasiparticle energies with the basis correction, with their ground state (6 atoms, 64 k-points, 211 bands, 100 eV screening cutoff): 1.8 min on 4 vCPUs (Intel Xeon).", "G₀W₀@r²SCAN quasiparticle energies with the basis correction and off-diagonal terms, with their ground state (6 atoms, 64 k-points, 257 bands, 100 eV screening cutoff): 7.3 min on 4 vCPUs (Intel Xeon).", "r²SCAN+SOC single point with band energies (6 atoms, 72 k-points, with a search for the band edges over many further k-points): 19 s on 4 vCPUs (Intel Xeon 6975P-C).", "Together these used 48 vCPU-minutes."]}}